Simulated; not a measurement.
{"formula": "Sr2NdBiO6", "space_group": "P2_1/c", "property": "electric field gradients and quadrupole couplings", "method": {"name": "r²SCAN", "program": "our DFT code", "known_error": "In our tests on 74 crystals, 83 quadrupole couplings of various elements lay typically 10% from the measured ones, and within 25% four times in five, though small ones can be far off."}, "notes": ["The gradients are for atoms at rest. Vzz is the tensor's principal value of largest size. A coupling is the size of eQVzz/h, for the isotope's tabulated quadrupole moment Q (Stone, IAEA, INDC(NDS)-0833, 2021, and for Bi arXiv:2503.19488). A site's number counts its element's sites in the structure's order. The gradients are calculated with harder PAW data than usual, which can change the gradients at elements other than Bi by about a tenth.", "Spin–orbit coupling is left out, which can move the gradients at and beside Bi. In our tests it moved some heavy elements' by next to nothing, and Bi's in Bi₂Se₃ by over half.", "Any hyperfine field from the 4f moments of Nd is left out.", "The remaining notes are on the crystal's structure and ground state.", "Nd is calculated as trivalent, with its 4f electrons held in the core, so their moment and levels are left out. Its PAW file is pslibrary's, regenerated with an added f projector that was set by agreement with VASP.", "The gap in r²SCAN is usually too narrow, but the 4f levels that are left out, above all Pr's and Tb's, can really lie inside a wide gap, and make the real one narrower still.", "The ground state's values with spin–orbit coupling are our DFT code's without it, plus the changes that VASP finds in r²SCAN, since our DFT code can't add it with our PAW files that hold 4f electrons in the core."], "caution": "The crystal's structure or ground state is in some doubt; see the notes after the results.", "values": {"sites": {"Sr": {"Vzz_1e21_V_per_m2": -5.52, "asymmetry": 0.27, "isotope": "87Sr", "quadrupole_coupling_size_MHz": 40.7, "highest_NQR_line_MHz": 6.75}, "Nd": {"Vzz_1e21_V_per_m2": null}, "Bi": {"Vzz_1e21_V_per_m2": 4.26, "asymmetry": 0.78, "Vzz_axis": "at 70° to its shortest bond (to O)", "isotope": "209Bi", "quadrupole_coupling_size_MHz": 43.5, "highest_NQR_line_MHz": 6.88}, "O1": {"Vzz_1e21_V_per_m2": 8.71, "asymmetry": 0.09, "isotope": "17O", "quadrupole_coupling_size_MHz": 5.39, "highest_NQR_line_MHz": 1.62}, "O2": {"Vzz_1e21_V_per_m2": 8.45, "asymmetry": 0.26, "isotope": "17O", "quadrupole_coupling_size_MHz": 5.23, "highest_NQR_line_MHz": 1.55}, "O3": {"Vzz_1e21_V_per_m2": 8.38, "asymmetry": 0.27, "isotope": "17O", "quadrupole_coupling_size_MHz": 5.19, "highest_NQR_line_MHz": 1.53}}}, "structure": {"cell": {"a": 5.962, "b": 6.133, "c": 10.38, "beta": 124.77}, "sites": [["Sr", "4e", 0.263, 0.048, 0.7495], ["Nd", "2a", 0, 0, 0], ["Bi", "2d", 0.5, 0, 0.5], ["O", "4e", 0.1618, 0.0416, 0.2649], ["O", "4e", 0.2677, 0.6911, 0.0518], ["O", "4e", 0.3722, 0.217, 0.0583]], "relaxed_in": "r²SCAN", "starting_structure": "a measured one from the Crystallography Open Database"}, "ground_state": {"method": "r²SCAN", "program": "our DFT code", "energy_above_hull_meV_per_atom": 0, "magnetic_order_without_4f_moments": "none"}, "notes_on_the_results": {"notes": ["In 10²¹ V/m², Vzz comes out as +3.88 (asymmetry 0.70) at Nd. That isn't given as a value, since the 4f electrons are frozen as a round shell, which leaves out their own gradient.", "By Löwdin's projections, Bi's p orbital along the axis of Vzz holds 0.56 electrons, and the two across it 0.57 each on average. These counts move charge from anions to cations, so they compare only between sites with like neighbours, and to about 0.03 electron. In our tests an imbalance of under 0.2 electron followed the gradient poorly.", "The remaining notes are on the crystal's structure and ground state.", "Learned potentials relaxed some other structures of this formula and put them higher, and DFT didn't calculate them, so one may still be lower."]}, "run_times": {"this_property": ["Our DFT code, r²SCAN single point with electric field gradients (20 atoms, 120 k-points, 800 eV cutoff): 21 s on 16 vCPUs (AMD EPYC).", "Our DFT code, r²SCAN single point (20 atoms, 120 k-points): 15 s on 16 vCPUs (AMD EPYC).", "Together these used 9.6 vCPU-minutes."]}}